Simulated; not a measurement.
{"formula": "Sr3Au2", "space_group": "P4/mbm", "property": "Mössbauer parameters", "of": {"nucleus": "197Au"}, "method": {"name": "r²SCAN", "program": "dft", "known_error": "Those of linear gold(I) were 11 to 38% too small, and those of square-planar gold(III) up to 1.9 mm/s off, most of all where the measured one is near zero."}, "notes": ["Spin–orbit coupling is left out, which can move the gradients at and beside Au. In our tests it moved some heavy elements' by next to nothing, and Bi's in Bi₂Se₃ by over half.", "The line was fitted to shifts from −1.47 to +2.45 mm/s, so one outside that range may be further off."], "caution": "The crystal's structure or ground state is in some doubt; see the notes after the results.", "structure": {"cell": {"a": 8.405, "c": 4.566}, "sites": [["Sr", "2a", 0, 0, 0], ["Sr", "4h", 0.1617, 0.6617, 0.5], ["Au", "4g", 0.3707, 0.8707, 0]], "relaxed_in": "r²SCAN", "starting_structure": "a calculated one from the Open Quantum Materials Database"}, "values": {"sites": {"Au": {"isomer_shift_mm_per_s": null, "quadrupole_splitting_mm_per_s": -0.91, "Vzz_1e21_V_per_m2": -8.54, "asymmetry": 0.24, "Vzz_axis": "at right angles to c (towards a neighbouring Au)"}}}, "ground_state": {"method": "r²SCAN", "program": "dft", "energy_above_hull_meV_per_atom": 21, "magnetic_order": "none"}, "notes_on_the_results": {"notes": ["The parameters are for atoms at rest. Velocities are for the γ ray of 77.3 keV. The splitting has the sign of eQVzz, for the ground level's tabulated quadrupole moment Q of +547 mb (Stone, IAEA, INDC(NDS)-0833, 2021).", "At Au the isomer shift comes out as +6.83 mm/s.", "By Löwdin's projections in the DFT code, Au's d orbitals hold 9.71 electrons, and dxy + dx²−y² − (dxz + dyz)/2 − dz² is −0.01, with z along the axis of Vzz. These counts move charge from anions to cations, so they compare only between sites with like neighbours, and to about 0.03 electron. A positive imbalance makes Vzz more positive, but uneven p orbitals, which aren't counted, often outweigh it.", "The isomer shift is against a source in Pt, from the density at the nucleus by a straight line that is fitted to the measured shifts of 12 sites. It misses those by nearly a fifth of their range, so the shift isn't given as a value.", "The remaining notes are on the crystal's structure and ground state.", "The crystal lies 21 meV per atom above another structure of this formula, a measured one (COD 1510468) in space group R-3."]}, "run_times": {"this_property": ["r²SCAN single point with electric field gradients (10 atoms, 1,176 k-points): 67 s on 4 vCPUs (Intel Xeon).", "r²SCAN single point with electric field gradients on a coarser k-mesh as a check (10 atoms, 576 k-points): 40 s on 4 vCPUs (Intel Xeon).", "r²SCAN single point (10 atoms, 300 k-points): 34 s on 4 vCPUs (AMD EPYC).", "Together these used 9.4 vCPU-minutes."]}}